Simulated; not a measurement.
{"reaction": "Ni(PMe3)3 → Ni(PMe3)2 + PMe3", "what": "Loss of PMe3 from tris(trimethylphosphine)nickel as a neutral molecule, in the gas", "ligands": {"PMe3": "trimethylphosphine"}, "about": "Each species is calculated as one uncharged molecule in vacuum, in its lowest form found, whatever its form in a real solid, liquid or vapour. Molecules are chosen to fill series, and some have never been made.", "series": ["Loss of PMe3 from M(PMe3)3 as a neutral molecule, in the gas", "Loss of L from NiL3 as a neutral molecule, in the gas", "Loss of PMe3 from Ni(PMe3)ₙ as a neutral molecule, in the gas"], "method": {"program": "The DFT code, in Gaussian basis sets, with all electrons and scalar relativity (X2C).", "structures": "Shapes, conformers and spins were searched with the learned potential OrbMol-v2. The lowest few of each spin were then relaxed in PBE0-D3(BJ), which also gave the harmonic vibrations. That used x2c-TZVPPall on C and H, and the energies' basis on other atoms.", "energies": "Single points on those structures, each with a search for lower electronic states, in x2c-TZVPPall (quadruple zeta from K on) with added diffuse functions, and with no counterpoise correction. Open shells are unrestricted, and so is a singlet where that lowers it. Each species has the spin that is lowest in ωB97M-V, which is the main method. ωB97M(2) is a double hybrid.", "CCSD(T)": "On restricted Hartree–Fock orbitals, in x2c-TZVPPall, plus MP2's change on going to x2c-QZVPPall with added diffuse functions. Hf to Hg instead have cc-pwCVTZ-PP and cc-pwCVQZ-PP, with core potentials. The valence is correlated, with any shells just under it, and the rest is frozen. It isn't extrapolated to a complete basis.", "thermal_terms": "An ideal gas at 1 bar, of rigid rotors with PBE0-D3(BJ)'s unscaled harmonic vibrations. The entropy of modes under about 100 cm⁻¹ is damped by Grimme's formula. Only one conformer counts, so entropies and free energies of floppy molecules are rough. All the methods share these terms, and the spin–orbit shift.", "charges_and_bond_orders": "Intrinsic charges and spin populations come from the DFT code's own form of intrinsic atomic orbitals, and bond orders are Wiberg–Mayer indices in similar orbitals.", "spin_orbit_coupling": "Only degenerate radicals' first-order lowering is counted, from their PBE0 orbitals, or for a free atom from the DFT code's built-in PBE atom."}, "check_against_measurements": "On 25 measured binding enthalpies of neutral ligands (mostly CO on transition metals, and amines and ethers on group 13), ωB97M-V is off by a mean of 13 kJ/mol (12%), and misses the marks that were set beforehand. Its changes between like molecules are 52% off, and 23 of the 27 clear ones have the right sign. The other methods' mean errors are PBE0-D3(BJ) 14% (a miss), r²SCAN-D4 17% (a miss), ωB97M(2) 27% (a miss), CCSD(T) 9.9% on 18. CCSD(T)'s leaves out 2 cases with a free Cu atom or opposed spins, withheld by a rule made after this check showed that such values can be far off.", "check_of_the_search": "Of 139 random reactions that were searched again, with 2.5 times the effort and other random starts, 0 of 263 species and 2 of 32 saddles came out over 4 kJ/mol lower. The largest fall in a barrier was 41 kJ/mol (13%). The reaction enthalpies moved by a mean of 0.1 kJ/mol (0.04%). That leaves out 1 whose repeat hadn't ended.", "products_less_reactants": {"enthalpy_at_298_K_kJ_per_mol": {"ωB97M-V": 130.5, "PBE0-D3(BJ)": 143.8, "r²SCAN-D4": 157.9, "ωB97M(2)": 167.6, "CCSD(T)": 139.1}, "agreement": "The 5 values agree on its sign. They span 37 kJ/mol, or 28% of ωB97M-V's.", "its_parts_kJ_per_mol": {"ωB97M-V electronic energy": 134.8, "spin–orbit shift": 0.0, "PBE0-D3(BJ) zero-point energy": -3.4, "heating to 298 K": -1.0}, "PBE0-D3(BJ)_entropy_at_298_K_J_per_mol_K": 153, "ωB97M-V_Gibbs_energy_at_1_bar_kJ_per_mol": {"298 K": 85, "500 K": 51, "700 K": 18}, "D3(BJ)_dispersion's_part_of_PBE0's_value_kJ_per_mol": 35.0}, "the_broken_bond_in_PBE0-D3(BJ)": {"ligand": "PMe3", "distances_Å": {"Ni–P": 2.112}, "bond_order": 0.51, "relaxed_force_constant_N_per_m": 171, "ligand's_intrinsic_charge_e": 0.01, "ligand's_Bader_charge_e": 0.03, "electronic_energy_to_part_the_unrelaxed_fragments_kJ_per_mol": 186, "their_relaxation_afterwards_kJ_per_mol": {"the rest": -38, "the ligand": 0}}, "ceilings_on_the_rate": {"method": "A rough ceiling, as no path was searched: the equilibrium constant, times the rate at which the two products would rejoin if every collision of hard spheres 5 Å across did so, and at most kT/h. A barrier to rejoining, a change of spin or the need to line up makes the real rate lower, perhaps by powers of ten. It's the forward rate alone, in the high-pressure limit, so a small molecule at a reactor's pressure can be far slower, and a surface far faster. The rates aren't checked against measurements, and an error of 10 kJ/mol changes one 8-fold at 300 °C. The methods share their entropies, whose error can be tenfold too, and isn't in the spread.", "200 °C": {"log10_of_the_rate_per_s": {"ωB97M-V": 3.6, "PBE0-D3(BJ)": 2.1, "r²SCAN-D4": 0.5, "ωB97M(2)": -0.5, "CCSD(T)": 2.6}, "spread_across_methods_in_powers_of_ten": 4.1, "in_ωB97M-V": {"set_by": "the products' parting", "ΔH_kJ_per_mol": 128, "log10_of_the_prefactor_of_exp(−ΔH/RT)_per_s": 17.7}}, "300 °C": {"log10_of_the_rate_per_s": {"ωB97M-V": 6.1, "PBE0-D3(BJ)": 4.9, "r²SCAN-D4": 3.6, "ωB97M(2)": 2.7, "CCSD(T)": 5.3}, "spread_across_methods_in_powers_of_ten": 3.4, "in_ωB97M-V": {"set_by": "the products' parting", "ΔH_kJ_per_mol": 126, "log10_of_the_prefactor_of_exp(−ΔH/RT)_per_s": 17.6}}, "400 °C": {"log10_of_the_rate_per_s": {"ωB97M-V": 7.9, "PBE0-D3(BJ)": 6.9, "r²SCAN-D4": 5.8, "ωB97M(2)": 5.0, "CCSD(T)": 7.2}, "spread_across_methods_in_powers_of_ten": 2.9, "in_ωB97M-V": {"set_by": "the products' parting", "ΔH_kJ_per_mol": 124, "log10_of_the_prefactor_of_exp(−ΔH/RT)_per_s": 17.5}}}, "species": [{"species": "Ni(PMe3)3", "name": "tris(trimethylphosphine)nickel", "formula": "C9H27NiP3", "spin": "singlet", "starts_relaxed": {"by the learned potential": 32, "by DFT, until clearly higher": 2}, "in_PBE0-D3(BJ)": {"bonds_to_the_centre": [{"ligand": "PMe3", "count": 3, "distances_Å": {"Ni–P": 2.112}, "bond_order": 0.51, "relaxed_force_constant_N_per_m": 171, "ligand's_intrinsic_charge_e": 0.01}], "angles_degrees": {"P–Ni–P": [117, 119, 124]}, "centre's_charge_e": {"intrinsic": -0.01, "Bader": -0.11}, "dipole_moment_D": 0.27, "highest_filled_level_eV": -4.37, "orbital_gap_eV": 3.91, "zero_point_energy_kJ_per_mol": 897.8, "entropy_at_298_K_J_per_mol_K": 680, "strongest_harmonic_infrared_bands_[cm⁻¹,km/mol]": [[377, 163], [666, 128], [945, 622], [3034, 313], [3125, 214]], "atoms_Å": "Ni 0.000 0.000 0.000; C 2.957 -1.640 -0.100; P 1.978 -0.294 0.678; C 2.357 -0.642 2.445; C 3.108 1.128 0.404; H 2.996 -1.477 -1.178; H 2.461 -2.596 0.076; H 3.974 -1.688 0.297; H 1.854 -1.564 2.741; H 1.958 0.166 3.059; H 3.429 -0.743 2.633; H 2.716 2.007 0.917; H 3.151 1.351 -0.663; H 4.117 0.921 0.771; C -2.817 1.551 1.039; P -1.687 0.119 1.263; C -1.523 0.165 3.095; C -2.884 -1.264 1.102; H -3.186 1.559 0.013; H -3.666 1.516 1.727; H -2.264 2.477 1.205; H -2.491 0.207 3.603; H -0.982 -0.723 3.425; H -0.933 1.038 3.377; H -3.233 -1.320 0.070; H -2.385 -2.204 1.340; H -3.742 -1.138 1.768; C 0.864 -0.261 -3.331; P -0.331 0.317 -2.057; C -1.884 -0.276 -2.844; C -0.413 2.097 -2.499; H 1.845 0.165 -3.115; H 0.566 0.021 -4.345; H 0.952 -1.347 -3.275; H -2.737 0.149 -2.313; H -1.945 -0.003 -3.901; H -1.942 -1.362 -2.755; H 0.524 2.582 -2.223; H -0.589 2.240 -3.569; H -1.217 2.573 -1.936"}}, {"species": "Ni(PMe3)2", "name": "bis(trimethylphosphine)nickel", "formula": "C6H18NiP2", "spin": "singlet", "starts_relaxed": {"by the learned potential": 32, "by DFT, until clearly higher": 2}, "in_PBE0-D3(BJ)": {"bonds_to_the_centre": [{"ligand": "PMe3", "count": 2, "distances_Å": {"Ni–P": 2.1}, "bond_order": 0.58, "relaxed_force_constant_N_per_m": 167, "ligand's_intrinsic_charge_e": 0.14}], "angles_degrees": {"P–Ni–P": [180]}, "centre's_charge_e": {"intrinsic": -0.28, "Bader": -0.17}, "dipole_moment_D": 0.0, "highest_filled_level_eV": -4.08, "orbital_gap_eV": 3.82, "zero_point_energy_kJ_per_mol": 599.0, "entropy_at_298_K_J_per_mol_K": 518, "strongest_harmonic_infrared_bands_[cm⁻¹,km/mol]": [[372, 205], [668, 102], [948, 453], [3040, 163], [3133, 98]], "atoms_Å": "Ni 0.000 0.000 0.000; C 3.144 -1.035 -0.600; P 1.431 -0.905 -1.241; C 1.742 -0.127 -2.872; C 1.130 -2.641 -1.749; H 3.806 -1.519 -1.322; H 3.522 -0.038 -0.375; H 3.139 -1.611 0.326; H 0.814 -0.104 -3.444; H 2.073 0.901 -2.724; H 2.501 -0.674 -3.438; H 0.181 -2.701 -2.283; H 1.930 -3.015 -2.392; H 1.057 -3.269 -0.861; C -2.855 -0.119 1.772; P -1.431 0.906 1.241; C -2.303 2.381 0.588; C -0.855 1.547 2.859; H -3.395 -0.470 0.893; H -3.537 0.446 2.414; H -2.489 -0.991 2.314; H -3.023 2.773 1.310; H -1.574 3.155 0.349; H -2.824 2.113 -0.332; H -0.422 0.731 3.437; H -1.675 1.996 3.427; H -0.078 2.294 2.696"}}, {"species": "PMe3", "name": "trimethylphosphine", "formula": "C3H9P", "smiles": "CP(C)C", "spin": "singlet"}], "run_times": ["search over shapes, conformers and spins, with the learned potential OrbMol-v2, 3 runs (13 to 40 atoms): 17 to 291 s each on 4 vCPUs (AMD EPYC).", "PBE0-D3(BJ) relaxations and vibrations, in the DFT code, 2 runs (27 to 40 atoms): 283 to 690 s each on 16 vCPUs (AMD EPYC).", "single points in four functionals, with PBE0's charges and bond orders, in the DFT code, 2 runs (27 to 40 atoms): 318 to 507 s each on 16 vCPUs (AMD EPYC).", "PBE0-D3(BJ) relaxations and vibrations, in the DFT code (13 atoms): 23 s on 4 vCPUs (AMD EPYC).", "single points in four functionals, with PBE0's charges and bond orders, in the DFT code (13 atoms): 56 s on 4 vCPUs (AMD EPYC).", "CCSD(T) in a triple-zeta basis, and MP2 in a quadruple-zeta one, in the DFT code (40 atoms): 119 s on one H200.", "CCSD(T) in a triple-zeta basis, and MP2 in a quadruple-zeta one, in the DFT code (27 atoms): 56 s on one H100.", "CCSD(T) in a triple-zeta basis, and MP2 in a quadruple-zeta one, in the DFT code (13 atoms): 18 s on 16 vCPUs (AMD EPYC).", "PBE0-D3(BJ) single points of the two unrelaxed fragments, in the DFT code (27 atoms): 43 s on 16 vCPUs (AMD EPYC)."]}